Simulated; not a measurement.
{"formula": "AgSnIrS3", "space_group": "Cmcm", "property": "electronic permittivity and Born charges", "method": {"name": "HSE06 perturbation theory, with the ions held, on the structure from r²SCAN", "program": "dft", "known_error": "In our tests of HSE06 on 19 crystals without moments, the electronic permittivity was typically 2% from the measured one, and at worst 35% too low."}, "notes": ["HSE06, or a U, can also open a gap in a crystal that is really a metal, and an insulator's response then doesn't apply to it.", "The structure's stability wasn't tested in HSE06.", "The remaining notes are on the crystal's structure and ground state.", "The ground state's two gaps alone don't show whether spin–orbit coupling has inverted the bands.", "r²SCAN puts Cu's and Ag's filled d levels too high, so such a compound's gap is typically 0.6 to 1.1 eV too narrow, and can close."], "caution": "Some of these results are doubtful; see the notes after them.", "structure": {"cell": {"a": 3.626, "b": 15.474, "c": 9.015}, "sites": [["Ag", "4c", 0, 0.3043, 0.25], ["Sn", "4c", 0, 0.6637, 0.25], ["Ir", "4a", 0, 0, 0], ["S", "4c", 0, 0.045, 0.25], ["S", "8f", 0, 0.4002, 0.0269]], "relaxed_in": "r²SCAN", "starting_structure": "a calculated one from the Open Quantum Materials Database"}, "values": {"electronic_permittivity": null, "refractive_index": null, "principal_refractive_indices": null, "birefringence": null, "reflectance_below_the_gap": null, "electronic_polarisability_Å3_per_formula_unit": null, "electronic_permittivity_tensor": null, "born_charges_e": null}, "ground_state": {"method": "r²SCAN", "program": "dft", "energy_above_hull_meV_per_atom": 84, "magnetic_order": "none"}, "notes_on_the_results": {"notes": ["The numbers that follow are only as calculated, and are too unsure to count as results. The response to a field didn't converge with the k-points of our usual mesh, and no finer one was run.", "Electronic permittivity ε∞, with the ions held: 14.24 along a, 10.05 along b and 9.38 along c, with a mean of 11.22. Well below the gap and above the vibrations, the mean gives a refractive index of 3.350, and the birefringence is 0.710.", "Born charges in e, as means over directions: Ag +1.23 (principal values +0.91, +1.05 and +1.72), Sn +2.07 (principal values +0.57, +2.57 and +3.08), Ir −0.61 (principal values −1.72, −0.56 and +0.45), S1 −0.54 (principal values −1.02, −0.62 and +0.01), S2 −1.07 (principal values −1.37, −1.06 and −0.79).", "The crystal has no gap in r²SCAN, and a separate run found one of 0.41 eV in HSE06. In our tests on eight semiconductors of Ru or Ir, HSE06's gaps were 0.3 eV wider than measured on average, and r²SCAN's were the nearer in six. Band gap in HSE06, with spin–orbit coupling: 0.44 eV, against 0.41 eV without it. With it the least direct gap is 0.60 eV.", "Where the gap without exact exchange is narrow or closed, as it is here, HSE06's electronic permittivity can be far off."]}, "run_times": {"this_property": ["HSE06 single point (12 atoms, 48 k-points): 23 s on 16 vCPUs (AMD EPYC).", "HSE06 DFPT permittivity and Born charges with their ground state (12 atoms, 48 k-points): 26 min on 32 vCPUs (Intel Xeon).", "Together these used 14 vCPU-hours."]}}